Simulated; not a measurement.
{"material": "amorphous Hf₀.₈Zr₀.₂O₁.₂₂N₀.₅₂ on Ge", "family": "amorphous insulators on silicon, germanium and other cubic channels", "design": {"channel": "Ge", "host": "Hf", "guest": "Zr", "share": 0.2, "nitrogen": 0.3}, "what": "one cell of amorphous Hf₀.₈Zr₀.₂O₁.₂₂N₀.₅₂", "formula": "Hf28Zr7N18O43", "method": "Quenched from the melt with the learned potential PET-MAD, which also gave the vibrations, and relaxed with its cell in r²SCAN (our DFT code). The gap with vibrations is from one snapshot, so its difference from the gap at rest is noisy. A gap is at Γ. It passes over one filled level for every 20 anions, and up to as many empty ones that are spread over fewer than ten atoms. The optical permittivity is from r²SCAN in VASP.", "check_against_measurements": {"summary": "This method failed its check, against internal photoemission from one group on 12 channels and photoemission from seven groups on silicon. Between channels, a change in the insulator's conduction edge over the channel's valence edge was 0.68 eV off (root mean square), where 0.5 was allowed and predicting no change gives 0.70. A change of insulator was 0.69 eV off for electrons, against 0.64, and 0.87 for holes, against 0.92. Without silica, both were about twice as far off as predicting no change. Against internal photoemission, the conduction edges of insulators other than silica lay 0.5 eV too low on silicon, on average, and 0.5 eV too high on germanium. Barriers for holes were 0.7 eV too high on average, and Al₂O₃'s and HfO₂'s on silicon 0.9 to 2.3 eV too high. Nine of the alloy channels weren't compared, SiGe among them. The channel's gap, which the barrier for electrons subtracts, is unchecked, as are the density, the permittivity and the bonds.", "properties": {}}, "caveats": ["By our own rule, a cell is partly crystallised if its cations' strongest Bragg peak is over half a perfect crystal's. Glassy ones have 0.15 to 0.4 of it, and some lie between.", "The hybrid's gaps of these glasses can miss those of real films by about 2 eV either way. Silica's is 9.9 eV against a measured 8.9 (Afanas'ev and Stesmans, 2000)."], "quench_ps": 13.8, "partly_crystallised": false, "density_g_cm3": 8.442, "optical_permittivity_zz": 5.126, "gap_ev": {"r2scan": 3.336, "hse06": 4.18, "dielectric_dependent_pbe0": 4.485, "dielectric_dependent_pbe0_with_vibrations": 4.234}, "cations": {"Hf": {"anions_around": 6.321, "median_bond_angstrom": 2.135}, "Zr": {"anions_around": 6.0, "median_bond_angstrom": 2.127}}, "largest_force_left_ev_angstrom": 0.043, "structure_from_learned_potential": {"lattice_angstrom": [[10.895, 0.0, 0.0], [0.0, 10.895, 0.0], [0.0, 0.0, 10.895]], "sites_fractional": [["Hf", 0.0238, 0.8195, 0.7846], ["Hf", 0.8613, 0.3272, 0.9012], ["O", 0.6703, 0.975, 0.1528], ["Hf", 0.5524, 0.2301, 0.8661], ["O", 0.3544, 0.1618, 0.8588], ["N", 0.2848, 0.3987, 0.6788], ["O", 0.2833, 0.2353, 0.1742], ["Hf", 0.1514, 0.1464, 0.4958], ["O", 0.417, 0.6298, 0.8159], ["Zr", 0.2504, 0.5555, 0.799], ["N", 0.4218, 0.8803, 0.6916], ["O", 0.655, 0.0894, 0.9243], ["Hf", 0.5409, 0.5432, 0.6758], ["O", 0.9716, 0.4094, 0.0183], ["O", 0.6803, 0.8706, 0.8412], ["N", 0.1943, 0.7753, 0.4103], ["O", 0.1786, 0.98, 0.13], ["N", 0.5097, 0.1626, 0.4654], ["O", 0.2846, 0.2764, 0.4443], ["O", 0.6149, 0.7807, 0.2972], ["Hf", 0.0563, 0.6625, 0.5006], ["O", 0.5269, 0.3688, 0.7444], ["Hf", 0.8924, 0.9203, 0.5374], ["O", 0.5351, 0.2427, 0.2433], ["Hf", 0.8132, 0.6107, 0.6716], ["O", 0.9028, 0.9016, 0.9262], ["Zr", 0.6481, 0.1639, 0.1111], ["O", 0.7323, 0.9593, 0.6303], ["N", 0.189, 0.6301, 0.629], ["Zr", 0.7492, 0.4429, 0.1539], ["Hf", 0.5615, 0.6223, 0.3961], ["Hf", 0.4083, 0.2521, 0.6108], ["Hf", 0.767, 0.7402, 0.9503], ["Hf", 0.0192, 0.0359, 0.0186], ["N", 0.1409, 0.1784, 0.9773], ["O", 0.4855, 0.4055, 0.5086], ["O", 0.5849, 0.7495, 0.0181], ["Hf", 0.304, 0.7781, 0.5753], ["O", 0.1759, 0.8733, 0.6788], ["N", 0.0963, 0.752, 0.165], ["O", 0.4809, 0.203, 0.0322], ["Hf", 0.3213, 0.1024, 0.0407], ["Hf", 0.2319, 0.6396, 0.2631], ["Hf", 0.9057, 0.1477, 0.3376], ["N", 0.9342, 0.752, 0.6161], ["O", 0.9365, 0.0127, 0.1971], ["N", 0.9959, 0.2608, 0.4766], ["Hf", 0.295, 0.9854, 0.7722], ["O", 0.7693, 0.2564, 0.2425], ["O", 0.9319, 0.5001, 0.5371], ["O", 0.8198, 0.4406, 0.7528], ["O", 0.9051, 0.6798, 0.8395], ["O", 0.3857, 0.5643, 0.3335], ["Hf", 0.5059, 0.8019, 0.8407], ["Hf", 0.8857, 0.323, 0.6174], ["O", 0.3509, 0.7501, 0.1558], ["N", 0.0187, 0.0217, 0.4377], ["N", 0.3844, 0.911, 0.9542], ["O", 0.8909, 0.1433, 0.9388], ["N", 0.6987, 0.3183, 0.9966], ["O", 0.1497, 0.5155, 0.1458], ["Hf", 0.1039, 0.9077, 0.3024], ["Zr", 0.188, 0.2673, 0.8003], ["Hf", 0.2194, 0.8137, 0.0303], ["Hf", 0.0047, 0.417, 0.3617], ["O", 0.2137, 0.4147, 0.9202], ["O", 0.0088, 0.2908, 0.7544], ["N", 0.9011, 0.5195, 0.2478], ["O", 0.4231, 0.0203, 0.1886], ["O", 0.8439, 0.7655, 0.1218], ["N", 0.6753, 0.5841, 0.5461], ["N", 0.2438, 0.1359, 0.6561], ["O", 0.9528, 0.9804, 0.7081], ["O", 0.7756, 0.191, 0.7152], ["N", 0.4287, 0.6383, 0.5519], ["Hf", 0.3037, 0.4929, 0.5063], ["Hf", 0.9757, 0.6022, 0.1059], ["Hf", 0.7916, 0.0191, 0.8147], ["Zr", 0.5062, 0.8573, 0.1422], ["N", 0.1476, 0.5219, 0.3983], ["O", 0.7486, 0.2642, 0.4917], ["O", 0.6579, 0.6455, 0.7869], ["O", 0.1368, 0.9372, 0.9008], ["N", 0.6292, 0.4869, 0.2863], ["O", 0.0295, 0.2715, 0.237], ["Hf", 0.7865, 0.8701, 0.2569], ["Hf", 0.6595, 0.1126, 0.5685], ["O", 0.5318, 0.1354, 0.7014], ["Hf", 0.6096, 0.3286, 0.3843], ["O", 0.2447, 0.0366, 0.3732], ["Zr", 0.3831, 0.1542, 0.3209], ["Zr", 0.1414, 0.3327, 0.0922], ["O", 0.7947, 0.5672, 0.0233], ["O", 0.7731, 0.0191, 0.4015], ["O", 0.9258, 0.8103, 0.3719], ["O", 0.1559, 0.6962, 0.8966]]}, "structure_after_r2scan": {"lattice_angstrom": [[10.871, -0.141, 0.049], [-0.141, 10.9, 0.038], [0.049, 0.038, 10.919]], "sites_fractional": [["Hf", 0.0252, 0.8201, 0.7846], ["Hf", 0.8657, 0.3222, 0.9015], ["O", 0.674, 0.9742, 0.1551], ["Hf", 0.5625, 0.2292, 0.8648], ["O", 0.3485, 0.1601, 0.8582], ["N", 0.2879, 0.4008, 0.6794], ["O", 0.2825, 0.2404, 0.1716], ["Hf", 0.149, 0.1482, 0.4964], ["O", 0.4152, 0.6273, 0.8149], ["Zr", 0.2465, 0.5557, 0.7974], ["N", 0.4264, 0.8782, 0.6914], ["O", 0.6496, 0.0816, 0.9283], ["Hf", 0.5365, 0.5413, 0.6741], ["O", 0.9694, 0.4102, 0.0189], ["O", 0.6859, 0.866, 0.8396], ["N", 0.1946, 0.7762, 0.4097], ["O", 0.1835, 0.981, 0.128], ["N", 0.5079, 0.1637, 0.4645], ["O", 0.2835, 0.2801, 0.4432], ["O", 0.6167, 0.7774, 0.2997], ["Hf", 0.0532, 0.6622, 0.4994], ["O", 0.528, 0.3643, 0.7407], ["Hf", 0.8906, 0.9182, 0.5386], ["O", 0.5297, 0.2568, 0.2411], ["Hf", 0.811, 0.6088, 0.6763], ["O", 0.9054, 0.901, 0.9272], ["Zr", 0.6367, 0.1601, 0.116], ["O", 0.7323, 0.9612, 0.6323], ["N", 0.1869, 0.6286, 0.625], ["Zr", 0.7489, 0.4402, 0.1532], ["Hf", 0.5631, 0.6208, 0.396], ["Hf", 0.4098, 0.2536, 0.6119], ["Hf", 0.7689, 0.7399, 0.9545], ["Hf", 0.0198, 0.0339, 0.0198], ["N", 0.1388, 0.1821, 0.98], ["O", 0.4856, 0.4086, 0.5064], ["O", 0.5853, 0.7486, 0.0169], ["Hf", 0.3065, 0.7769, 0.5733], ["O", 0.1809, 0.8722, 0.6798], ["N", 0.0975, 0.7533, 0.1656], ["O", 0.4798, 0.213, 0.0257], ["Hf", 0.3187, 0.1097, 0.0402], ["Hf", 0.2331, 0.6409, 0.2615], ["Hf", 0.9058, 0.1433, 0.3342], ["N", 0.9352, 0.7506, 0.6189], ["O", 0.9425, 0.0124, 0.1978], ["N", 0.9909, 0.2572, 0.4762], ["Hf", 0.3021, 0.9855, 0.7704], ["O", 0.7636, 0.2494, 0.2487], ["O", 0.9293, 0.4974, 0.5358], ["O", 0.8258, 0.439, 0.7565], ["O", 0.9065, 0.6788, 0.844], ["O", 0.385, 0.5664, 0.3327], ["Hf", 0.5104, 0.7964, 0.8363], ["Hf", 0.885, 0.3223, 0.6188], ["O", 0.3515, 0.7562, 0.1577], ["N", 0.0182, 0.0202, 0.4377], ["N", 0.3924, 0.9096, 0.955], ["O", 0.8923, 0.1389, 0.9397], ["N", 0.703, 0.3108, 0.9976], ["O", 0.1545, 0.5212, 0.1383], ["Hf", 0.1045, 0.9083, 0.3034], ["Zr", 0.1875, 0.264, 0.8013], ["Hf", 0.2207, 0.8161, 0.0296], ["Hf", 0.9997, 0.4172, 0.3631], ["O", 0.2075, 0.4152, 0.9167], ["O", 0.009, 0.2846, 0.7526], ["N", 0.903, 0.5176, 0.2447], ["O", 0.4355, 0.0349, 0.1826], ["O", 0.8457, 0.7659, 0.1238], ["N", 0.6751, 0.5857, 0.5494], ["N", 0.2454, 0.1367, 0.6543], ["O", 0.9533, 0.9791, 0.7077], ["O", 0.769, 0.1913, 0.7242], ["N", 0.4278, 0.6376, 0.5513], ["Hf", 0.3002, 0.4911, 0.5036], ["Hf", 0.9776, 0.6042, 0.1032], ["Hf", 0.7927, 0.0183, 0.8175], ["Zr", 0.5034, 0.8647, 0.1267], ["N", 0.1447, 0.5221, 0.3954], ["O", 0.7426, 0.2664, 0.5023], ["O", 0.6557, 0.6431, 0.7872], ["O", 0.1416, 0.9409, 0.9006], ["N", 0.6355, 0.488, 0.2891], ["O", 0.0277, 0.2739, 0.2371], ["Hf", 0.7828, 0.8654, 0.2597], ["Hf", 0.6544, 0.1101, 0.5712], ["O", 0.5259, 0.1319, 0.7018], ["Hf", 0.6109, 0.3292, 0.3867], ["O", 0.2421, 0.0404, 0.3701], ["Zr", 0.3812, 0.1609, 0.3188], ["Zr", 0.1404, 0.3368, 0.0926], ["O", 0.7913, 0.5674, 0.0263], ["O", 0.773, 0.0152, 0.4024], ["O", 0.9241, 0.8076, 0.3743], ["O", 0.1568, 0.6989, 0.8961]]}, "run_times": ["r²SCAN and HSE06 on the channel's crystal in our DFT code (8 atoms): 44 s on 16 vCPUs (Intel Xeon).", "melt, quench and vibrations of the glass with PET-MAD, 6 runs (96 atoms): 1,686 to 1,730 s each on 4 vCPUs (AMD EPYC).", "r²SCAN relaxation of the glass in our DFT code, 6 runs (96 atoms): 181 to 949 s each on 16 vCPUs (AMD EPYC, Intel Xeon).", "levels of the glass in our DFT code, once with HSE06 and twice with dielectric-dependent PBE0, 6 runs (96 atoms): 407 to 654 s each on 16 vCPUs (AMD EPYC, Intel Xeon).", "melt and quench of the insulator on the channel with PET-MAD, 10 runs (228 atoms): 990 to 1,280 s each on 16 vCPUs (AMD EPYC).", "r²SCAN relaxation of the stack in our DFT code, 10 runs (228 atoms): 233 to 1,246 s each on 16 vCPUs (AMD EPYC, Intel Xeon)."]}